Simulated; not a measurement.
{"formula": "YFeRuB2", "space_group": "I-4m2", "property": "optical response and colour of a metal", "method": {"name": "r²SCAN", "program": "dft", "known_error": "In our tests on 21 metals, its reflectance near 633 nm missed the measured one by 4 percentage points in the median, but by 19 to 28 in copper, TiN and AuAl₂, and in an earlier test by 38 in VN."}, "notes": ["The spectrum is that of independent particles, without local fields or spin–orbit coupling. The free electrons' damping isn't calculated, but taken as 0.1 eV. The transitions between bands are smeared by 0.1 eV, and their lifetimes, which would smooth peaks and dips, are left out.", "A reflectance is a flat surface's at normal incidence, and the colour is that of its mirror reflection in daylight. They and ε are means over polarisations. The film is free-standing and has that mean ε, and the sunlight is AM1.5G. The sphere is far smaller than the wavelength, and a value for a range is a mean over photon energy.", "These are the figures of the magnetic order that is given, and can change much with that order. The plasma energy and colour can be far off if the moments are false.", "The lowest plasmon is taken as the first energy at which ε₁ rises through zero with an ε₂ under 2, or under 5 if that zero is sharp. The strongest peak of energy loss can lie far higher. Over 8 eV ε₁ often grazes zero, so the plasmon can be many eV wide, and another zero could have counted. Its energy hasn't been tested against measurement.", "The remaining notes are on the crystal's structure and ground state.", "r²SCAN puts the magnetic metals Cr, Fe and Co too low in energy beside many of their compounds, so one that has been made can seem unstable, most of all where that element is among its competing phases.", "r²SCAN can give a metal moments that are too large, or that the real one lacks, and can choose the wrong order."], "structure": {"cell": {"a": 3.638, "c": 9.846}, "sites": [["Y", "2a", 0, 0, 0], ["Fe", "2c", 0, 0.5, 0.25], ["Ru", "2d", 0, 0.5, 0.75], ["B", "4e", 0, 0, 0.3638]], "relaxed_in": "r²SCAN", "starting_structure": "a calculated one from the Alexandria database"}, "values": {"unscreened_plasma_energy_of_free_electrons_eV": 4.11, "least_unscreened_plasma_energy_over_polarisations_eV": 3.99, "polarisation_of_plasmon_and_onset": "none, as they are those of the mean ε", "lowest_plasmon_eV": 17.63, "interband_onset_eV": null, "reflectance_percent": {"450 nm": 46, "550 nm": 47, "633 nm": 45, "650 nm": 45}, "permittivity_at_633_nm": {"ε1": 4.6, "ε2": 15}, "interband_ε2": {"0.5 eV": 36, "0.75 eV": 40, "1 eV": 36, "1.25 eV": 23, "1.5 eV": 19, "2 eV": 15, "3 eV": 15, "5 eV": 8.2}, "colour_CIELAB": {"L*": 74, "a*": -2, "b*": 0, "C*": 2}, "sunlight_absorbed_by_an_opaque_piece_percent": 46, "daylight_through_a_10_nm_film_percent": 26, "width_of_hyperbolic_range_eV": 0.0, "absorption_of_a_small_sphere_in_water_um2_per_um3": {"400 to 700 nm": 14, "700 to 1350 nm": 6.8}, "mean_interband_ε2_from_800_to_2500_nm": 31}, "ground_state": {"method": "r²SCAN", "program": "dft", "energy_above_hull_meV_per_atom": 94, "magnetic_order": "ferromagnetic"}, "notes_on_the_results": {"notes": ["The free electrons' plasma energy is 4.11 eV (4.2 across c and 4.0 along c). The mean ε₁ first rises through zero at 0.70 eV, but with an ε₂ of 41 that is too damped to count as a plasmon. The lowest zero that is sharp, or has little loss, is the plasmon at 17.63 eV.", "Up to 8 eV, the mean ε₂ of the transitions between bands has a local peak of 43 at 0.8 eV. It is already over 1 at 0.3 eV, the lowest energy that is looked at, so no onset is given. A clear window, in which it stays under 1 just above the plasmon, is looked for only where the plasmon lies under 5 eV.", "At 633 nm, depending on the polarisation, it reflects 47% across c and 39% along c, a contrast of 9 points by the unrounded values.", "The absorption of a small sphere of it in water has no strong, clear peak between 0.5 and 5 eV, but rises to 51 μm² per μm³ by 5 eV. The sphere's plasmon needs ε₁ near −3.5 and a small ε₂.", "From 2.86 eV to 5.60 eV, ε₁ is negative for one polarisation and positive for another, and that is the widest of several such stretches. But to count as hyperbolic it has to be larger in size than ε₂ in both, and no such range is 0.05 eV wide. Within that stretch it comes nearest at 3.52 eV, where ε is −3.5 + 12i across c and 4.5 + 8.6i along c."]}, "run_times": {"this_property": ["r²SCAN single point with independent-particle optics (5 atoms, 1,568 k-points, 784-point k-mesh for the optics, 64 bands, k·p interpolation between the k-points, spin-polarised): 84 s on 4 vCPUs (Intel Xeon)."]}}